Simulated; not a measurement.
{"formula": "Y4Pd3Pt", "space_group": "Pm", "property": "plasma frequency and Fermi velocity", "method": {"name": "r²SCAN", "program": "The DFT code and BoltzTraP2 26.3.1", "known_error": "In our tests on 28 metals, its plasma frequencies missed the measured ones by 13% in the median and were mostly too high, most of all in the magnets Fe and FeSn, at 1.7 and 2.6 times the measured."}, "notes": ["BoltzTraP2 interpolated the bands from 858 irreducible k-points. The sums over the Fermi surface are at 300 K, without spin–orbit coupling. The plasma frequency is Drude's, unscreened. All electrons are taken to have one mean free path λ, which isn't calculated. Correlations that make electrons heavier are left out."], "structure": {"cell": {"a": 5.549, "b": 4.559, "c": 7.019, "beta": 90.14}, "sites": [["Y", "1a", 0, 0, 0], ["Y", "1a", 0.2109, 0, 0.5083], ["Y", "1b", 0.4946, 0.5, 0.136], ["Y", "1b", 0.7138, 0.5, 0.6379], ["Pd", "1a", 0.5113, 0, 0.8631], ["Pd", "1a", 0.7025, 0, 0.3581], ["Pd", "1b", 0.0041, 0.5, 0.2792], ["Pt", "1b", 0.2029, 0.5, 0.7787]], "relaxed_in": "r²SCAN", "starting_structure": "a calculated one from the Open Quantum Materials Database"}, "values": {"plasma_frequency_eV": 3.67, "rms_fermi_velocity_1e5_m_per_s": 4.23, "resistivity_times_mean_free_path_1e-16_ohm_m2": 16.3, "lowest_plasma_frequency_eV": 3.03, "highest_plasma_frequency_eV": 4.15, "resistivity_times_mean_free_path_along_best_axis_1e-16_ohm_m2": 13.1, "resistivity_times_mean_free_path_along_worst_axis_1e-16_ohm_m2": 23.5}, "ground_state": {"method": "r²SCAN", "program": "dft", "energy_above_hull_meV_per_atom": 0, "magnetic_order": "none"}, "notes_on_the_results": {"notes": ["The plasma frequency is 4.15 eV along b, 3.74 at 2° from the normal to the ab plane and 3.03 at 2° from a, with a root mean square of 3.67. On their own k-mesh, these sums have 0.64 states per eV and atom at the Fermi level.", "The resistivity times λ is 13.1 × 10⁻¹⁶ Ω m² along b, 15.4 at 3° from the normal to the ab plane and 23.5 at 3° from a, with a harmonic mean of 16.3."]}, "run_times": {"this_property": ["r²SCAN single point with band energies, 5 runs (8 atoms, 240 k-points): from 15 s (bands at 124 k-points) to 33 s (bands at 858 k-points) on 16 vCPUs (AMD EPYC), summing to 2.0 min.", "BoltzTraP2, band interpolation and Boltzmann transport, 3 runs (8 atoms, 4 bands): from 3 s (124 irreducible k-points) to 4 s (858 irreducible k-points) on 4 vCPUs (Intel Xeon), summing to 10 s.", "Together these used 33 vCPU-minutes."]}}